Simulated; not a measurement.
{"formula": "Ta3V4Sn", "space_group": "P4/mmm", "property": "orbital make-up of the electronic states", "method": {"name": "r²SCAN, with Löwdin's projections of the states", "program": "our DFT code", "known_error": "In our tests on 61 crystals, our DFT code and VASP agreed within 0.05 eV on a centre and 1 point on a share nine times in ten, but another choice of orbitals often changes a share by 10 to 60% of itself, and typically moves a centre by 0.1 eV, or by 0.3 for an early metal's d and 0.7 for a metal's p."}, "notes": ["Our DFT code projects the states on free atoms' orbitals, made orthogonal by Löwdin's method, and our own script averages over energy, so counts and shares are approximate.", "A shell's centre is the mean energy of the middle 80% of its filled states, over all its element's atoms, and its marks are the means around their 10% and 90% points. Its count includes its share of the bonds, so a formally empty shell has one too.", "Energies are from the Fermi level, and states are counted down to −17 eV. A shell may have gaps between its marks, so its centre is a mean and needn't be a level. Weight in a distant band can pull a mark far out, and the centre too.", "Densities of states are of both spins, and are converged to about 5%, except beside narrow peaks and in dips. Those at the Fermi level are averaged over about 0.1 eV, so beside a steep edge they take in its tail.", "The rest of the states lies in shells that aren't named, such as most elements' outer s, or in no orbital, as between the atoms. Most metals' empty p shells aren't projected on, so their neighbours' counts and shares take in part of that weight.", "These states are calculated without spin–orbit coupling, which would split Sn 5p and Ta 5d.", "The remaining notes are on the crystal's structure and ground state.", "r²SCAN can give a metal moments that are too large, or that the real one lacks, and can choose the wrong order."], "values": {"filled_shells": {"Ta 5d": {"electrons_per_atom": 4.1, "centre_eV": -2.13, "lower_mark_eV": -4.1, "upper_mark_eV": -0.6}, "V 3d": {"electrons_per_atom": 3.9, "centre_eV": -1.74, "lower_mark_eV": -3.6, "upper_mark_eV": -0.5}, "Sn 5s": {"electrons_per_atom": 1.3, "centre_eV": -8.7, "lower_mark_eV": -9.6, "upper_mark_eV": -5.0}, "Sn 5p": {"electrons_per_atom": 3.2, "centre_eV": -3.67, "lower_mark_eV": -5.6, "upper_mark_eV": -1.3}}, "states_at_the_fermi_level_per_eV_per_atom": 0.61, "mean_states_per_eV_per_atom_in_ranges_from_the_fermi_level": {"−1.5 to 0 eV": 1.0, "−0.3 to 0 eV": 0.53, "0 to 0.3 eV": 0.97, "0 to 1.5 eV": 0.81}, "shares_at_the_fermi_level_percent": {"V 3d": 62, "Ta 5d": 27, "Sn 5p": 2, "the rest": 9}, "states_at_the_fermi_level_per_eV_per_atom_of_its_element": {"Ta 5d": 0.44, "V 3d": 0.76, "Sn 5s": 0.016, "Sn 5p": 0.074}}, "structure": {"cell": {"a": 4.517, "c": 6.37}, "sites": [["Ta", "1a", 0, 0, 0], ["Ta", "1b", 0, 0, 0.5], ["Ta", "1c", 0.5, 0.5, 0], ["V", "4i", 0, 0.5, 0.2381], ["Sn", "1d", 0.5, 0.5, 0.5]], "relaxed_in": "r²SCAN", "starting_structure": "a calculated one from the Alexandria database"}, "ground_state": {"method": "r²SCAN", "program": "our DFT code", "energy_above_hull_meV_per_atom": 55, "magnetic_order": "antiferromagnetic"}, "notes_on_the_results": {"notes": ["Within 1.5 eV of the Fermi level the density of states, per eV and atom and averaged over about 0.1 eV, is highest (1.75) at the lower end of that range. Within 1.5 eV of the Fermi level it is lowest (0.28) at +1.35 eV."]}, "run_times": {"this_property": ["Our DFT code, r²SCAN single point with density of states (16 atoms, 192 k-points, 1,350-point k-mesh for the density of states, spin-polarised): 38 s on 16 vCPUs (AMD EPYC)."]}}